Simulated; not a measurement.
{"formula": "Sc2Rh5CuB2", "space_group": "P4/mbm", "property": "electric field gradients and quadrupole couplings", "method": {"name": "r²SCAN", "program": "dft", "known_error": "In our tests on 74 crystals, 83 quadrupole couplings of various elements lay typically 10% from the measured ones, and within 25% four times in five, though small ones can be far off."}, "notes": ["The gradients are for atoms at rest. Vzz is the tensor's principal value of largest size. A coupling is the size of eQVzz/h, for the isotope's tabulated quadrupole moment Q (Stone, IAEA, INDC(NDS)-0833, 2021). A site's number counts its element's sites in the structure's order."], "caution": "Some of these results are doubtful; see the notes after them.", "structure": {"cell": {"a": 9.216, "c": 3.049}, "sites": [["Sc", "4g", 0.1751, 0.6751, 0], ["Rh", "2c", 0, 0.5, 0.5], ["Rh", "8j", 0.0711, 0.2156, 0.5], ["Cu", "2a", 0, 0, 0], ["B", "4g", 0.373, 0.873, 0]], "relaxed_in": "r²SCAN", "starting_structure": "a calculated one from the Materials Cloud three-dimensional crystals database, as copied in the data set Massive Atomic Diversity"}, "values": {"sites": {"Sc": {"Vzz_1e21_V_per_m2": -2.06, "asymmetry": 0.9, "isotope": "45Sc", "quadrupole_coupling_size_MHz": 10.9, "highest_NQR_line_MHz": 2.14}, "Rh1": {"Vzz_1e21_V_per_m2": -9.0, "asymmetry": 0.07}, "Rh2": {"Vzz_1e21_V_per_m2": -3.46, "asymmetry": 0.66}, "Cu": {"Vzz_1e21_V_per_m2": 0.99, "asymmetry": 0.0, "Vzz_axis": "along c", "isotope": "63Cu", "quadrupole_coupling_size_MHz": 5.26, "highest_NQR_line_MHz": 2.63}, "B": {"Vzz_1e21_V_per_m2": 0.35, "asymmetry": 0.31, "isotope": "11B", "quadrupole_coupling_size_MHz": 0.345, "highest_NQR_line_MHz": 0.175}}}, "ground_state": {"method": "r²SCAN", "program": "dft", "energy_above_hull_meV_per_atom": 0, "magnetic_order": "none"}, "notes_on_the_results": {"notes": ["By Löwdin's projections, Cu's d orbitals hold 9.70 electrons, and dxy + dx²−y² − (dxz + dyz)/2 − dz² is +0.01, with z along the axis of Vzz. These counts move charge from anions to cations, so they compare only between sites with like neighbours, and to about 0.03 electron. A positive imbalance makes Vzz more positive, but uneven p orbitals, which aren't counted, often outweigh it.", "At Sc, Rh1, Rh2 and B, a coarser mesh of k-points may change the gradient by up to a quarter, or by 0.04 × 10²¹ V/m² where it is small.", "Where the asymmetry is near 1, Vzz's sign and axis say little."]}, "run_times": {"this_property": ["r²SCAN single point with electric field gradients, 2 runs (20 atoms): 14 s (352 k-points) and 23 s (700 k-points) on 16 vCPUs (AMD EPYC).", "r²SCAN single point (20 atoms, 352 k-points): 20 s on 16 vCPUs (AMD EPYC).", "Together these used 15 vCPU-minutes."]}}